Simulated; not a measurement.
{"formula": "LuPS4", "space_group": "P-1", "property": "refractive index and optical absorption", "method": {"name": "r²SCAN+rVV10 by independent particles, moved to HSE06's gap, without excitons, local fields, phonons or spin–orbit coupling", "program": "dft", "known_error": "In our tests on 54 crystals with direct gaps over 1.2 eV, it missed the refractive index measured below the gap by 3% on average, while Abbe numbers were about a quarter too high, and absorption near the edge was often only half the measured."}, "notes": ["Local fields would lower the index and the absorption most for light polarised perpendicular to its layers. In our tests on four layered semiconductors, that index less the one within the layers was 0.2 to 0.6 too high, so a large birefringence may be half the real one, and a small one many times too small or of the wrong sign.", "The onsets share the error of HSE06's gap. In our tests on 150 semiconductors to which it gave 1 to 4 eV, HSE06 missed the measured gap by 0.3 eV on average, and was up to about 1 eV too narrow in ionic ones.", "Coordinates of k are in the reciprocal axes of the conventional cell.", "The remaining notes are on the crystal's structure and ground state.", "The gap in r²SCAN+rVV10 is typically 20 to 30% too narrow, by our tests."], "structure": {"cell": {"a": 6.314, "b": 6.496, "c": 6.778, "alpha": 86.25, "beta": 87.92, "gamma": 82.99}, "sites": [["Lu", "2i", 0.2069, 0.2049, 0.0643], ["P", "2i", 0.306, 0.7613, 0.8012], ["S", "2i", 0.0902, 0.0207, 0.7409], ["S", "2i", 0.1173, 0.5286, 0.7718], ["S", "2i", 0.3893, 0.7748, 0.0915], ["S", "2i", 0.4323, 0.2596, 0.3752]], "relaxed_in": "r²SCAN+rVV10", "starting_structure": "a calculated one from the Alexandria database"}, "values": {"refractive_index_at_long_wavelengths": 2.31, "electronic_permittivity": 5.33, "refractive_index_at_589_nm": 2.4, "refractive_index_at_589_nm_by_polarisation": {"at 28° from c": 2.31, "at 23° from b": 2.4, "nearly perpendicular to the bc plane": 2.5}, "birefringence_at_long_wavelengths": 0.166, "birefringence_at_589_nm": 0.191, "abbe_number": 19, "onset_of_direct_absorption_at_1_per_μm_eV": 3.43, "onset_above_band_gap_eV": 0.38, "onset_of_direct_absorption_at_10_per_μm_eV": 4.22, "direct_absorption_at_589_nm_per_μm": 0, "efficiency_of_an_ideal_solar_cell_0.5_μm_thick_by_direct_absorption_percent": 1.9}, "ground_state": {"method": "r²SCAN+rVV10", "program": "dft", "energy_above_hull_meV_per_atom": 0, "magnetic_order": "none"}, "notes_on_the_results": {"notes": ["Every transition is moved up by 0.70 eV, which makes the least direct gap 3.19 eV, as in HSE06. The band gap in HSE06 is 3.04 eV, and without phonons nothing is absorbed between the two.", "The transition across r²SCAN+rVV10's least direct gap, at a point near k = (0.11, 0.01, 0.39), is weak: its Kane energy 2|p|²/m is 0.16 eV, as a mean over polarisations. The first transition at that point whose mean Kane energy is 1 eV or more lies 1.11 eV higher.", "Some polarisation reaches 1 per μm at 3.21 eV, and at 3.70 eV all of them do, a spread of 0.49 eV. The first polarisation lies at 44° from a and the last at 40° from c, 87° apart.", "Up to 10 eV, the mean ε₂, smoothed by 0.1 eV, has a peak of 8.7 at 7.9 eV.", "Sunlight (AM1.5G) offers 1.6 mA/cm² above the band gap of 3.04 eV, of which a film 500 nm thick on a mirror, with no reflection at its front, absorbs 0.7 by direct transitions. With only the radiative loss of a perfect absorber with that gap, a film's efficiency would be 1.9%."]}, "run_times": {"this_property": ["HSE06 single point with band energies (12 atoms, 48 k-points, bands at 7 k-points): 23 s on 16 vCPUs (Intel Xeon).", "r²SCAN+rVV10 single point with independent-particle optics (12 atoms, 60 k-points, 116 bands, k·p interpolation between the k-points): 76 s on 4 vCPUs (Intel Xeon).", "r²SCAN+rVV10 single point with independent-particle optics (12 atoms, 60 k-points, 1 k-point for the optics, 31 empty bands): 7 s on 16 vCPUs (AMD EPYC).", "Together these used 13 vCPU-minutes."]}}